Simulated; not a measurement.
{"formula": "Ba2GeO4", "space_group": "P2_1/c", "property": "large polarons", "method": {"name": "r²SCAN, by Fröhlich's model and Feynman's solution of it, from the band masses, the Born charges and the vibrations at Γ", "program": "dft", "known_error": "In our tests on six simple semiconductors and halides, the electrons' coupling lay within 20% of the value that follows from measurements in five (listed by Devreese, arXiv:cond-mat/0004497) and was half of it in CuCl (whose measured phonon we took from memory), and holes, edges of d or f bands and compounds of Pb, Bi or Po weren't tested."}, "notes": ["Masses are in electron masses, at the polar phonons' energy from each band edge, and α is the Fröhlich coupling. The model leaves out short-range forces, which can trap a carrier whatever its α.", "Here k is in the reciprocal vectors of the cell that is given.", "The remaining notes are on the crystal's structure and ground state.", "The gap in r²SCAN is typically 20 to 30% too narrow, by our tests."], "values": {"electron_frohlich_coupling": 2.75, "electron_polaron_binding_meV": 121, "electron_polaron_mass_m_e": 0.74, "hole_frohlich_coupling": 8.14, "hole_polaron_binding_meV": null, "hole_polaron_mass_m_e": null, "mean_longitudinal_polar_phonon_meV": 42}, "structure": {"cell": {"a": 6.01, "b": 7.61, "c": 11.832, "beta": 118.13}, "sites": [["Ba", "4e", 0.0355, -0.0012, 0.3028], ["Ba", "4e", 0.3192, 0.658, 0.5793], ["Ge", "4e", 0.336, 0.2209, 0.5805], ["O", "4e", 0.1459, 0.1805, 0.1399], ["O", "4e", 0.231, 0.1826, 0.9269], ["O", "4e", 0.299, 0.5074, 0.073], ["O", "4e", 0.3457, 0.7222, 0.3249]], "relaxed_in": "r²SCAN", "starting_structure": "a calculated one from the Alexandria database"}, "ground_state": {"method": "r²SCAN", "program": "dft", "energy_above_hull_meV_per_atom": 0, "magnetic_order": "none"}, "notes_on_the_results": {"notes": ["ε∞ is 3.45 and ε₀ is 16.6, and 1/ε∞ − 1/ε₀, as a mean over directions, is 0.229. The longitudinal polar modes that screen most lie between 26 and 96 meV. One mean stands for them only roughly.", "Electrons, at Γ: the conductivity mass is 0.42, and α uses ⟨√m⟩² = 0.41. Summed over the polar modes, α is 2.75, and with a mean phonon of 42 meV the length √(ħ/2mω) is 14.8 Å. The polaron is bound by 121 meV, and its mass is 0.74.", "Holes, at the zone-boundary point k = (0.5, 0, 0): the conductivity mass is 3.2, and α uses ⟨√m⟩² = 3.5. Summed over the polar modes, α is 8.14, and with a mean phonon of 42 meV the length √(ħ/2mω) is 5.1 Å. The polaron is bound by 415 meV, and its mass is 190. With the band's anisotropy, the coupling adds to the polaron's mass, to first order, as α = 10.27 would in a round band. By direction and band, the masses run from about 1.4 to 14 or more, so one mass stands for them only roughly. The polaron's binding and mass count as no value, since so strongly coupled a carrier may well trap itself and hop, which a large polaron's model doesn't describe.", "Each band within 0.12 eV of an edge is calculated out to 0.4 Å⁻¹ from it, and interpolated smoothly between the calculated directions. The conductivity mass is from the carriers' mean squared speed in those bands, by Boltzmann's weights. Their kT is set to two fifths of the phonons' energy, so that a parabolic band's current would be carried at that energy.", "For the coupling and the range of masses, a band is taken as a parabola in each direction, which understates α and the polaron's mass where it flattens further out. Where it doesn't reach the phonons' energy, the parabola is fitted where it comes nearest to that, and is rough. In the coupling, a split-off band counts by its Boltzmann factor at 300 K, or is left out if it's over 0.04 eV away and flat in some direction. A polaron's mass is the conductivity mass times the factor that Feynman's whole solution gives for the ellipsoid that best fits its band."]}, "run_times": {"this_property": ["r²SCAN DFPT Γ-point phonons, permittivity and Born charges with their ground state (28 atoms, 24 k-points, further k-points of its own for the field's response): 2.0 min on 16 vCPUs (AMD EPYC).", "r²SCAN single point with band energies, 2 runs (28 atoms, 24 k-points, bands at 105 k-points): 32 to 33 s each on 16 vCPUs (AMD EPYC).", "Together these used 49 vCPU-minutes."]}}